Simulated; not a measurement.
{"formula": "La3SbN2", "space_group": "Pmmn", "property": "Seebeck coefficient against doping and temperature", "of": {"carriers": "electrons"}, "method": {"name": "Boltzmann equation at a constant relaxation time, on HSE06's bands with spin–orbit coupling, as our own script fitted them to its levels and r²SCAN's", "program": "The DFT code and BoltzTraP2 26.3.1", "known_error": "In our tests on 16 doped crystals with gaps under 1 eV in r²SCAN, it missed 66 measured coefficients by 20 μV/K in the median, and nine in ten by under 70. Our checks add no k-points between the lines that a note describes, so a value can occasionally be off by several times what they show, above all where many bands cross near an edge, as in a supercell."}, "notes": ["Each mass is that of one parabolic band with as many electrons and the same conductivity or Seebeck coefficient. Those are of the electrons alone, and count the undoped crystal's own among them.", "The values without an axis are for grains of all orientations side by side.", "While one sign of carrier conducts, the coefficient depends on how the relaxation time changes with energy, and not on its length. The second set of values has scattering in proportion to the density of states, which in doped crystals missed measurements by more, nearly always falling short, and sometimes had the wrong sign.", "The highest power factor is sought among the dopings of 10¹⁷ to 10²¹ per cm³ that give the coefficient the carriers' own sign, and leave the Fermi level within 0.5 eV of the gap.", "Doping only moves the Fermi level in the static crystal's bands, which is crude at 10²¹ per cm³. Phonon drag and polarons are left out, and whether the crystal can be so doped or so heated isn't calculated."], "caution": "Some of these results are doubtful; see the notes after them.", "values": {"net_doping_per_cm3": [1e+18, 1e+19, 1e+20, 1e+21], "seebeck_coefficient_microvolt_per_K": {"300 K": [-364, -180, -52, null], "600 K": [-65, -232, -103, null], "900 K": [11, -109, -144, null]}, "seebeck_coefficient_with_scattering_by_density_of_states_microvolt_per_K": {"300 K": [-325, -140, -23, null], "600 K": [-130, -191, -50, null], "900 K": [-41, -113, -79, null]}, "seebeck_coefficient_by_axis_microvolt_per_K": {"a": {"300 K": [-362, -178, -52, null], "600 K": [-8, -223, -103, null], "900 K": [71, -61, -143, null]}, "b": {"300 K": [-358, -172, -28, null], "600 K": [-163, -221, -69, null], "900 K": [-108, -164, -100, null]}, "c": {"300 K": [-368, -183, -55, null], "600 K": [-138, -246, -108, null], "900 K": [-77, -171, -151, null]}}, "conductivity_over_relaxation_time_1e18_per_ohm_m_s": {"300 K": [0.098, 0.97, 8.2, null], "600 K": [0.38, 0.96, 7.7, null], "900 K": [1.4, 1.6, 7.3, null]}, "conductivity_over_relaxation_time_by_axis_1e18_per_ohm_m_s": {"a": {"300 K": [0.16, 1.5, 13, null], "600 K": [0.66, 1.5, 12, null], "900 K": [2.6, 2.7, 11, null]}, "b": {"300 K": [0.022, 0.21, 1.3, null], "600 K": [0.064, 0.18, 1.2, null], "900 K": [0.18, 0.23, 1.0, null]}, "c": {"300 K": [0.12, 1.2, 11, null], "600 K": [0.42, 1.2, 10, null], "900 K": [1.5, 1.8, 9.6, null]}}, "undoped_seebeck_coefficient_microvolt_per_K": {"300 K": -38, "600 K": 12, "900 K": 27}, "undoped_seebeck_coefficient_with_scattering_by_density_of_states_microvolt_per_K": {"300 K": -193, "600 K": -76, "900 K": -30}, "undoped_seebeck_coefficient_by_axis_microvolt_per_K": {"a": {"300 K": 20, "600 K": 72, "900 K": 86}, "b": {"300 K": -104, "600 K": -110, "900 K": -98}, "c": {"300 K": -119, "600 K": -70, "900 K": -63}}, "undoped_conductivity_over_relaxation_time_1e18_per_ohm_m_s": {"300 K": 0.013, "600 K": 0.37, "900 K": 1.4}, "undoped_conductivity_over_relaxation_time_by_axis_1e18_per_ohm_m_s": {"a": {"300 K": 0.022, "600 K": 0.65, "900 K": 2.6}, "b": {"300 K": 0.0026, "600 K": 0.058, "900 K": 0.18}, "c": {"300 K": 0.013, "600 K": 0.39, "900 K": 1.5}}, "undoped_carriers_of_each_sign_per_cm3": {"300 K": 7.1e+16, "600 K": 2.1e+18, "900 K": 8.5e+18}, "fermi_level_above_the_conduction_band_bottom_eV": {"300 K": [-0.05, 0.03, 0.19, null], "600 K": [-0.1, -0.02, 0.17, null], "900 K": [-0.1, -0.06, 0.14, null]}, "conductivity_mass_in_electron_masses": {"300 K": [0.29, 0.29, 0.35, null], "600 K": [0.31, 0.32, 0.36, null], "900 K": [0.35, 0.35, 0.39, null]}, "seebeck_mass_in_electron_masses": {"300 K": [0.38, 0.37, 0.38, null], "600 K": [0.38, 0.38, 0.4, null], "900 K": [0.4, 0.4, 0.43, null]}, "highest_power_factor_over_relaxation_time_1e10_W_per_m_K2_s": {"300 K": 3.3, "600 K": 8.5, "900 K": 16}, "doping_at_that_power_factor_per_cm3": {"300 K": 2e+19, "600 K": 6e+19, "900 K": 2e+20}, "seebeck_coefficient_at_that_power_factor_microvolt_per_K": {"300 K": -141, "600 K": -132, "900 K": -109}, "gap_of_these_bands_eV": 0.25}, "structure": {"origin_choice": 2, "cell": {"a": 4.385, "b": 12.608, "c": 5.341}, "sites": [["La", "2a", 0.25, 0.25, 0.2226], ["La", "4e", 0.25, 0.0258, 0.7498], ["Sb", "2b", 0.25, 0.75, 0.3077], ["N", "4e", 0.25, 0.0588, 0.1826]], "relaxed_in": "r²SCAN", "starting_structure": "a calculated one from the Alexandria database"}, "ground_state": {"method": "r²SCAN", "program": "dft", "energy_above_hull_meV_per_atom": 13, "magnetic_order": "none"}, "notes_on_the_results": {"notes": ["The bands are r²SCAN's, corrected by a fit to HSE06's own levels at 38 k-points. Near the edges the fit misses a point that is left out of it by about 3 meV, on average.", "The bands have a gap of 0.25 eV, against a gap of 0.15 eV in r²SCAN with spin–orbit coupling. HSE06 was made self-consistent on a thin k-mesh, which can widen a narrow gap by about 0.05 eV. HSE06 places f bands only roughly, so these results would be unreliable if the narrow f bands of La lay near a band edge, which this calculation doesn't tell.", "The sums count the calculated bands' states within 1.2 eV of the band edges, with BoltzTraP2's limit on the Fermi function's argument (fd._FD_XMAX) set to 60. For the second set, our script finds the mean squared velocity at each energy in bins of 0.005 meV, on up to eight randomly shifted k-meshes.", "BoltzTraP2 interpolated the bands from 354 k-points that symmetry leaves distinct, and misses further points near the edges by about 2 meV. The crystal's lattice planes lie up to 12.6 Å apart, so each k-point near a band edge was put on a line of 16 across the zone, at right angles to those planes. As a check, the sums were repeated with lines of half as many, and with a Fourier series that is smoother from one line to the next, and on a coarser mesh of the interpolated bands, each time with other random shifts. That changes the given tables of Seebeck coefficients and conductivities by 3% or less, with a coefficient's size taken as at least 86 μV/K and at most 500.", "The undoped crystal's own electrons and holes change the coefficient by 10 μV/K or more up to 10¹⁹ per cm³ at 600 K and up to 10¹⁹ at 900 K, and the second set's often at heavier doping and lower temperature too. Those values, of which some even have their sign reversed, hang on the gap, and on giving electrons and holes the same relaxation time.", "The undoped values hang on the gap, and the coefficient above all on the assumption that electrons and holes have the same relaxation time. At 600 and 900 K the two sets disagree even in its sign, so the bands alone don't settle it. At 300 K they hold only for a perfect crystal, since a real one's defects can outnumber so few carriers.", "A null Seebeck coefficient at one doping is where the Fermi level would lie over 0.5 eV beyond the gap, which wasn't calculated.", "The remaining notes are on the crystal's structure and ground state.", "In r²SCAN, a gap as narrow as this crystal's is often half the real one, or less."]}, "run_times": {"this_property": ["r²SCAN+SOC single point with band energies, 7 runs (12 atoms, 72 k-points): from 19 s (bands at 8 k-points) to 77 s (bands at 56 k-points) on 16 vCPUs, summing to 4.2 min.", "Gaussian-process model of a hybrid's correction to the bands, 3 runs: 1 s each on 4 vCPUs (Intel Xeon), summing to 3 s.", "HSE06+SOC single point with band energies, 2 runs (12 atoms, 18 k-points, light settings): 81 s (bands at 12 k-points) and 2.5 min (bands at 18 k-points) on 16 vCPUs.", "r²SCAN+SOC single point with band energies, 2 runs (12 atoms, 72 k-points, bands at 74 k-points): 65 to 71 s each on 16 vCPUs (Intel Xeon).", "BoltzTraP2, band interpolation and Boltzmann transport, 4 runs (12 atoms, 7 bands): from 13 s to 18 s (both of those: 354 irreducible k-points) on 4 vCPUs (AMD EPYC), summing to 60 s.", "Together these used 2.8 vCPU-hours."]}}